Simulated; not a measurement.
{"formula": "IrAs2", "space_group": "P2_1/c", "property": "the gap and the moments in a hybrid functional", "method": {"name": "a hybrid functional, starting from the crystal as relaxed in r²SCAN", "program": "dft", "settings": {"hybrid": "PBE0"}, "run_in": "PBE0", "as_run": ["The DFT code calculated the crystal as relaxed in r²SCAN, with no atom moved, in PBE0, which has 25% exact exchange at every range, with the rest of exchange and correlation from PBE."], "in_general": "Bands and any moments are made self-consistent in the hybrid from the ground state's magnetic order, with atoms held and without spin–orbit coupling. The less a crystal screens, the more exact exchange it needs. In our tests against 125 nonmagnetic solids' measured gaps, HSE06 was mostly nearer where PBE0 gave under 5 eV, which averaged 0.5 too wide. PBE0 was nearer above. Beyond 6.5 eV both fell short. The DFT code gives the levels and the moments, and our own scripts find the band edges among them."}, "notes": ["The DFT code calculated the crystal as relaxed in r²SCAN, with no atom moved, in PBE0, which has 25% exact exchange at every range, with the rest of exchange and correlation from PBE."], "structure": {"cell": {"a": 6.09, "b": 6.097, "c": 6.189, "beta": 112.89}, "sites": [["Ir", "4e", 0.2275, 0.0004, 0.2085], ["As", "4e", 0.1616, 0.1291, 0.8161], ["As", "4e", 0.3456, 0.6256, 0.1265]], "relaxed_in": "r²SCAN", "starting_structure": "a measured one from the Crystallography Open Database"}, "values": {"band_gap_by_PBE0_in_eV": 1.94}, "notes_on_the_results": {"notes": ["Band gap (PBE0): 1.94 eV, indirect, from a point near k = (0.43, 0.49, −0.54) to Γ. The least direct gap is 2.18 eV, at a point near k = (0.43, 0.49, −0.54). r²SCAN's own gap is 0.91 eV, from the zone-boundary point k = (0.5, 0, 0) to Γ, and its least direct gap is 1.20 eV. Here k is in the reciprocal axes of the conventional cell."]}, "run_times": {"this_calculation": ["PBE0 single point (12 atoms, 72 k-points): 22 s on 16 vCPUs (AMD EPYC).", "PBE0 single point with band energies (12 atoms, 72 k-points, bands at 8 k-points): 42 s on 16 vCPUs (AMD EPYC).", "Together these used 17 vCPU-minutes."]}}